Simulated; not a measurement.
{"formula": "Y4N3S", "space_group": "R-3m", "property": "Bader charges", "method": {"name": "r²SCAN, with Bader's analysis of the density", "program": "our DFT code", "known_error": "In our tests on over 100 crystals, our DFT code's and VASP's mean charges of an element differed by 0.01 e in the median, and by about 0.3 e at most, in perchlorates, where our DFT code's match a calculation with all the electrons."}, "notes": ["A Bader charge is not an oxidation state: in a salt it's usually smaller, and in an alloy it also counts how the atoms share the space.", "Our own script averages the atoms' charges, and gives any maximum of the density on a bond between two like atoms of a non-metal or metalloid to those atoms.", "Electrons between the atoms, as in an electride, count as an atom's unless the density has a maximum there."], "structure": {"cell": {"a": 3.54, "c": 35.736}, "sites": [["Y", "6c", 0, 0, 0.1141], ["Y", "6c", 0, 0, 0.3712], ["N", "3a", 0, 0, 0], ["N", "6c", 0, 0, 0.2529], ["S", "3b", 0, 0, 0.5]], "relaxed_in": "r²SCAN", "starting_structure": "a calculated one from the Alexandria database"}, "values": {"mean_charges_e": {"Y": 1.88, "N": -2.01, "S": -1.47}, "mean_basin_volumes_Å3": {"Y": 13.6, "N": 16.7, "S": 24.5}}, "ground_state": {"method": "r²SCAN", "program": "our DFT code", "energy_above_hull_meV_per_atom": 1, "magnetic_order": "none"}, "run_times": {"this_property": ["Our DFT code, r²SCAN single point with Bader charges (8 atoms, 784 k-points): 18 s on 4 vCPUs (AMD EPYC)."]}}